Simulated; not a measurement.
{"material": "amorphous Si₈₈B₁₂ oxynitride with 79% N", "family": "silicate glasses and oxynitrides", "design": {"base": "Si", "second": "B", "second_percent": 12, "third": null, "third_percent": 0, "fourth": null, "fourth_percent": 0, "nitrogen": 79}, "nominal_atomic_percent": {"B": 5.02, "N": 45.96, "O": 12.22, "Si": 36.81}, "method": "The learned potential PET-MAD-S 1.6 cooled 6 melts of about 98 atoms (starting temperature 4000 to 4200 K) at 110 to 120 K/ps, with its pressure corrected to DFT's, to 45% of their starting temperature, and then to 300 K in a few ps. r²SCAN+rVV10 then relaxed each glass's atoms and volume at 0 K. Springs kept the hot anions from pairing. So fast a quench leaves more disorder than a real glass has, and the composition may really crystallise or unmix. VASP then calculated the cells in r²SCAN+rVV10 at one k-point, without spin. A cell counts as relaxed if no force is over 0.15 eV/Å. A learned potential proposes how the ions follow a strain or a field, and directions in which it slides are pinned. That can leave one cell's modulus a fifth too high. The moduli are Voigt's averages, an upper bound. Neighbours are counted within 1.32 times the cation's usual distance to its three nearest anions, and their means are over the cations. The mean bond length averages each kind of bond's median. The formation energy is from the elements' crystals and molecules, whose runs had their own cutoff and k-meshes, with no correction. The electrons' responses are plain r²SCAN's. The spectrum is of independent electrons on a finer mesh, with the empty bands raised by HSE06's shift. Tauc's line is fitted where α is 30,000 to 200,000 per cm, and no gap is given where it ends well below the cells' lowest transitions. The index is at 633 nm, from ε∞ in a finite field, with that spectrum's dispersion.", "check_against_measurements": {"summary": "Against measurements on dense films and bulk glasses of oxides and oxynitrides, this method's mean error, and its root-mean-square error in a change, were: density 1% low and 5% (45 cases); Young's modulus 18% low and 21% (29 cases); index 1% high and 3% (34 cases); dielectric constant κ 3% low and 37% (76 cases); Tauc gap 13% low and 23% (31 cases, and 1 with no value). Over amorphous materials of all sorts, they were 1% high and 2% for 50 bond lengths, and 1% high and 13% for 53 coordination numbers. No formation energy or thermal conductivity was compared.", "properties": {"density": {"bar": "met", "least_change_taken_as_resolved": "12%"}, "Young's modulus": {"bar": "missed, with an error in a change of 21% (23% among films), against a bar of 11% and 64% for predicting no change", "least_change_taken_as_resolved": "26%"}, "refractive index": {"bar": "missed, with an error in a change of 4.1% among films, against a bar of 3.5% and 19% for predicting no change", "least_change_taken_as_resolved": "7%"}, "dielectric constant κ": {"bar": "missed, with an error in a change of 37% (45% among films), against a bar of 15% and 90% for predicting no change", "least_change_taken_as_resolved": "57%"}, "Tauc gap": {"bar": "missed, with an error in a change of 23%, against a bar of 9% and 39% for predicting no change", "least_change_taken_as_resolved": "26%"}, "mean bond length": {"bar": "missed, with an error in a change of 2.7% among films, against a bar of 2% and 22% for predicting no change", "least_change_taken_as_resolved": "4%"}, "mean coordination number": {"bar": "missed, with an error in a change of 13% (15% among films), against a bar of 10% and 69% for predicting no change", "least_change_taken_as_resolved": "17%"}}}, "density_g_per_cm3": {"mean": 2.948, "standard_error": 0.048, "cells": 6}, "youngs_modulus_gpa": {"mean": 234.155, "standard_error": 8.555, "cells": 6}, "refractive_index": {"mean": 1.956, "standard_error": 0.019, "cells": 4}, "static_dielectric_constant": {"mean": 7.89, "standard_error": 0.317, "cells": 4}, "tauc_gap_ev": {"mean": 4.674, "standard_error": 0.088, "cells": 4}, "mean_coordination": {"mean": 3.919, "standard_error": 0.026, "cells": 6}, "mean_bond_length_angstrom": {"mean": 1.697, "standard_error": 0.001, "cells": 6}, "formation_energy_ev_per_atom": {"mean": -1.376, "standard_error": 0.011, "cells": 6}, "reuss_lower_bound_on_youngs_modulus_gpa": 227.673, "neighbours": {"B": {"N": {"number": 2.867, "median_distance_angstrom": 1.462}, "O": {"number": 0.267, "median_distance_angstrom": 1.435}}, "N": {"B": {"number": 0.319, "median_distance_angstrom": 1.462}, "Si": {"number": 2.707, "median_distance_angstrom": 1.74}}, "O": {"B": {"number": 0.111, "median_distance_angstrom": 1.435}, "Si": {"number": 1.931, "median_distance_angstrom": 1.633}}, "Si": {"N": {"number": 3.384, "median_distance_angstrom": 1.74}, "O": {"number": 0.644, "median_distance_angstrom": 1.633}}}, "spectrum": {"note": "Near and below the gap it includes the defect states that so fast a quench leaves.", "photon_energy_ev": [3.7, 4.2, 4.7, 5.2, 5.7, 6.2, 6.7, 7.2, 7.7], "epsilon_2": [0.002, 0.02, 0.048, 0.144, 0.474, 0.829, 1.329, 1.864, 2.376]}, "notes_on_the_results": {"remarks": ["HSE06's highest filled and lowest empty levels at Γ, which may be a defect's, lie 4.55, 4.82, 4.77, 3.77 eV apart in the cells. It puts the six levels on each side of the gap 0.93 eV further apart, on average, than r²SCAN does.", "Tauc's line is fitted to the cells' mean r²SCAN spectrum of independent electrons, raised by that much, where α is 30,000 to 200,000 cm⁻¹. α first reaches 10,000 cm⁻¹ at 5.05 eV and 100,000 cm⁻¹ at 6.10 eV.", "The cells' own indices are 1.946, 2.011, 1.929, 1.937, and those cells' mean density is 2.967 g/cm³."]}, "run_times": ["melt and quench on the learned potential PET-MAD-S 1.6 (with VASP's single points, to correct its pressure), 6 runs (98 atoms): 4,771 to 10,368 s each on 4 vCPUs (AMD EPYC, Intel Xeon).", "r²SCAN+rVV10 relaxation in VASP, 6 runs (98 atoms): 170 to 352 s each on 16 vCPUs (AMD EPYC, Intel Xeon).", "r²SCAN response to a field in VASP, 4 runs (98 atoms): 615 to 1,773 s each on 16 vCPUs (AMD EPYC, Intel Xeon).", "r²SCAN+rVV10 force constants in VASP, 4 runs (98 atoms): 385 to 638 s each on 16 vCPUs (AMD EPYC, Intel Xeon).", "r²SCAN+rVV10 elastic constants in VASP, 6 runs (98 atoms): 385 to 1,009 s each on 16 vCPUs (AMD EPYC, Intel Xeon).", "HSE06 levels in VASP, 4 runs (98 atoms): 88 to 160 s each on 16 vCPUs (AMD EPYC).", "r²SCAN optical spectrum in VASP, 4 runs (98 atoms): 206 to 842 s each on 16 vCPUs (AMD EPYC, Intel Xeon)."]}